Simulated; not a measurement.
{"formula": "BaPdAl4", "space_group": "Pmma", "property": "electric field gradients and quadrupole couplings", "method": {"name": "r²SCAN", "program": "our DFT code", "known_error": "In our tests on 74 crystals, 83 quadrupole couplings of various elements lay typically 10% from the measured ones, and within 25% four times in five, though small ones can be far off."}, "notes": ["The gradients are for atoms at rest. Vzz is the tensor's principal value of largest size. A coupling is the size of eQVzz/h, for the isotope's tabulated quadrupole moment Q (Stone, IAEA, INDC(NDS)-0833, 2021). A site's number counts its element's sites in the structure's order.", "The gradient at Pd is what is left of large parts that cancel. In our repeats of gradients over 0.3 × 10²¹ V/m² that passed our other checks, our DFT code's and VASP's sizes differed by over a quarter at 3 of 36 sites of Pd and 12 of 55 of Pt."], "caution": "Some of these results are doubtful; see the notes after them.", "values": {"sites": {"Ba": {"Vzz_1e21_V_per_m2": -5.74, "asymmetry": 0.82, "isotope": "137Ba", "quadrupole_coupling_size_MHz": 32.8, "highest_NQR_line_MHz": 18.1}, "Pd": {"Vzz_1e21_V_per_m2": -3.53, "asymmetry": 0.85, "isotope": "105Pd", "quadrupole_coupling_size_MHz": 56.3, "highest_NQR_line_MHz": 15.3}, "Al1": {"Vzz_1e21_V_per_m2": -4.14, "asymmetry": 0.36, "Vzz_axis": "towards a neighbouring Pd", "isotope": "27Al", "quadrupole_coupling_size_MHz": 14.7, "highest_NQR_line_MHz": 4.3}, "Al2": {"Vzz_1e21_V_per_m2": 0.82, "asymmetry": 0.25, "Vzz_axis": "along b", "isotope": "27Al", "quadrupole_coupling_size_MHz": 2.89, "highest_NQR_line_MHz": 0.856}, "Al3": {"Vzz_1e21_V_per_m2": 1.56, "asymmetry": 0.62, "Vzz_axis": "at 88° to its shortest bond (to Pd)", "isotope": "27Al", "quadrupole_coupling_size_MHz": 5.52, "highest_NQR_line_MHz": 1.55}}}, "structure": {"cell": {"a": 7.872, "b": 4.168, "c": 8.038}, "sites": [["Ba", "2e", 0.25, 0, 0.4093], ["Pd", "2e", 0.25, 0, 0.8321], ["Al", "2a", 0, 0, 0], ["Al", "2f", 0.25, 0.5, 0.0592], ["Al", "4j", 0.0641, 0.5, 0.7572]], "relaxed_in": "r²SCAN", "starting_structure": "a calculated one from the Alexandria database"}, "ground_state": {"method": "r²SCAN", "program": "our DFT code", "energy_above_hull_meV_per_atom": 32, "magnetic_order": "none"}, "notes_on_the_results": {"notes": ["By Löwdin's projections, Al1's p orbital along the axis of Vzz holds 0.83 electrons, and the two across it 0.64 each on average; Al2's p orbital along the axis of Vzz holds 0.71 electrons, and the two across it 0.74 each on average; Al3's p orbital along the axis of Vzz holds 0.68 electrons, and the two across it 0.74 each on average. These counts move charge from anions to cations, so they compare only between sites with like neighbours, and to about 0.03 electron. In our tests an imbalance of under 0.2 electron followed the gradient poorly.", "At Ba and Pd, a coarser mesh of k-points may change the gradient by up to a quarter, or by 0.04 × 10²¹ V/m² where it is small.", "Where the asymmetry is near 1, Vzz's sign and axis say little."]}, "run_times": {"this_property": ["Our DFT code, r²SCAN single point with electric field gradients, 2 runs (12 atoms): 6 s (350 k-points) and 9 s (720 k-points) on 16 vCPUs (AMD EPYC).", "Our DFT code, r²SCAN single point (12 atoms, 350 k-points): 9 s on 16 vCPUs (AMD EPYC).", "Together these used 6.4 vCPU-minutes."]}}